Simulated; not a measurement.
{"material": "amorphous SiO₂/largely crystalline HfO₂ with an oxide layer of 75% P and 25% Zr", "family": "dipole layers between amorphous silica and largely crystalline hafnia", "design": {"dopant": "Zr", "codopant": "P", "share": 75}, "added_cations_1e14_per_cm2": {"P": 5.44, "Zr": 1.81}, "method": "Learned potentials made this structure. NEP89 quenched the two films, and PET-MAD relaxed them, and then, with every mass set to 25 u, melted the middle of the stack at 5000 K, held it at 3200 K for 4.5 ps, cooled it to 1400 K in 9 ps and then to 100 K, and relaxed it. r²SCAN at 500 eV (PAW, Γ point, dipole correction) then relaxed it for up to 12 steps, towards 0.12 eV/Å. Atoms tagged 0 stayed where the potentials put them, and those tagged 2 moved as one body. The undoped stacks' and crystalline oxides' values were calculated beforehand in the DFT code, with the same PAW files. A threshold shift is the vacuum step of a blank, which is the same stack with a layer of HfO₂, less this stack's. In trials with P alone, no chain of bonds joined the silica to the hafnia in 3 of 16 cells. The shift of such a cell is that of two separate faces with the oxide between them, and not of a bonded gate stack.", "check_against_measurements": "This method missed its check: for six elements, differences between mean shifts were 0.32 V off, where 0.25 was allowed and predicting no change gives 0.44. That supports a large change's direction, and not its size. The other quantities are unchecked. No measured shift was compared for P. No measured shift was compared for Zr.", "limits": "There is no silicon channel, gate metal or fixed charge, and the layer was put at the interface by hand. The potentials have no explicit long-range electrostatics. PET-MAD's energies favour large dipoles more than r²SCAN's do, so it probably exaggerates differences between layers. The slab's free faces can set its gap. The melt's height is fixed by an assumed volume for each oxide, which the added thickness mostly repeats.", "note": "This is one small glass. Its step scatters from glass to glass by 0.6 to 1.2 V, depending on the layer, so only the mean of many is a prediction. A state's shares are as the DFT code divides it among the atoms, and another division would give other shares.", "zero_of_the_shifts": "The blank only adds HfO₂ to HfO₂, which should shift nothing, yet its vacuum step lies 0.26 ± 0.05 V from that of the stack with no layer, for an unknown cause. So the zero of these shifts is unsure by about that much, and those from the blank were mostly more negative than the measured ones.", "threshold_shift_of_all_cells_V": {"mean": -0.471, "standard_error": 0.108, "cells": 128, "mean_from_the_stack_with_no_layer": -0.206}, "r2SCAN": {"vacuum_step_hafnia_less_silica_eV": -2.912, "slab_gap_eV": 3.002, "highest_filled_state_shares": {"Si": 0.0, "O": 0.94, "Hf": 0.01, "P": 0.05, "Zr": 0.0}, "lowest_empty_state_shares": {"Si": 0.0, "O": 0.47, "Hf": 0.53, "P": 0.0, "Zr": 0.0}, "threshold_shift_V": 1.372, "largest_force_left_eV_per_angstrom": 0.084, "dopants": {"P": {"effective_coordination_number": 3.82, "oxygen_bond_angstrom": 1.535, "share_of_its_oxygens_on_Si": 0.05, "share_of_its_oxygens_on_Hf": 0.55}, "Zr": {"effective_coordination_number": 4.56, "oxygen_bond_angstrom": 2.012, "share_of_its_oxygens_on_Si": 0.3, "share_of_its_oxygens_on_Hf": 0.2}}, "Si_O_Si_bridges": 46, "oxygens_on_one_Si": 4, "O_O_bonds": 0}, "structure_from_the_learned_potentials": {"cell_angstrom": [10.5, 10.5, 31.0], "elements": "Si O Si O O O O Si Si Si O Si Si O O O O O Si O O O Si Si O O Si O O Si Si O Si O O O O O Si O O Si O O O O O Si Si O O O O Si Si O O O O O O Si Si O O O O Si O Si O O O Hf Hf O Hf Hf O Hf Hf O O O O O O O O O Hf Hf Hf O O O O O O O Hf Hf Hf Hf O O O O Hf O O O Hf O O Hf O O O O O Hf O O O O O Hf O O O O Hf O Hf Hf Hf Hf O O O O O Hf O O O P O O O O O O Zr O O P O O O O O P O P Zr O O P P", "tags": "111110010000110110011101010101100001001110000101001011000001110010111011222111211211211111222111121211121212111112122212112122121112111112111221111111111111111111111111111", "positions_angstrom": [[6.28, 6.893, 9.881], [9.333, 9.06, 12.703], [1.685, 4.364, 10.906], [4.43, 4.948, 16.001], [7.256, 0.342, 10.236], [4.228, 0.771, 6.334], [3.615, 0.023, 8.689], [0.054, 6.879, 10.444], [8.544, 1.323, 6.45], [1.654, 8.799, 6.955], [7.317, 7.693, 6.432], [6.32, 3.353, 6.487], [8.11, 6.026, 11.819], [7.291, 3.066, 10.391], [10.498, 6.438, 8.876], [6.642, 5.99, 11.167], [8.999, 6.956, 10.842], [3.289, 8.769, 6.786], [4.272, 9.977, 7.304], [6.556, 8.445, 10.129], [0.532, 0.412, 12.277], [8.343, 2.371, 12.939], [1.027, 1.058, 6.166], [5.909, 3.04, 9.545], [3.034, 5.487, 8.351], [4.747, 2.195, 10.333], [7.544, 6.204, 7.074], [0.669, 8.298, 10.991], [8.376, 9.32, 8.315], [4.695, 1.312, 11.691], [8.508, 3.039, 11.487], [3.107, 3.1, 7.461], [0.102, 6.146, 7.296], [7.594, 2.522, 5.902], [7.888, 10.376, 6.035], [1.419, 3.093, 11.887], [9.104, 5.886, 6.767], [1.35, 9.315, 8.496], [0.724, 1.721, 11.312], [9.741, 10.263, 10.211], [0.789, 5.664, 11.218], [2.081, 4.222, 7.996], [1.308, 1.248, 7.771], [0.946, 4.78, 6.988], [2.177, 1.953, 5.388], [6.35, 3.964, 14.711], [8.712, 1.345, 8.095], [6.385, 9.714, 11.075], [7.343, 9.203, 7.035], [6.665, 4.953, 6.494], [8.787, 4.586, 11.882], [1.139, 9.95, 5.908], [4.859, 10.259, 11.26], [4.008, 5.443, 9.64], [8.544, 0.18, 9.219], [5.803, 9.532, 7.426], [6.145, 2.661, 7.965], [0.892, 7.412, 6.646], [7.179, 6.339, 8.653], [9.786, 2.313, 10.773], [1.394, 3.786, 9.4], [10.339, 9.588, 11.58], [2.012, 0.276, 8.883], [4.918, 3.121, 5.65], [3.219, 4.892, 10.941], [10.025, 1.533, 5.806], [1.777, 1.051, 10.251], [7.996, 8.436, 13.354], [5.276, 4.5, 9.384], [3.613, 2.255, 6.16], [4.667, 6.902, 9.713], [6.843, 9.278, 12.573], [2.069, 9.694, 23.764], [9.075, 8.022, 24.894], [0.336, 5.586, 23.285], [0.151, 6.345, 21.403], [9.095, 2.725, 22.708], [1.206, 2.818, 16.734], [9.084, 4.596, 23.791], [3.734, 3.082, 19.682], [5.474, 7.617, 21.071], [7.326, 6.777, 25.022], [4.279, 4.854, 19.152], [7.316, 1.077, 22.396], [5.573, 1.63, 24.468], [1.664, 9.548, 16.593], [9.23, 9.999, 20.213], [9.5, 4.927, 18.927], [2.826, 3.135, 17.875], [7.36, 1.354, 19.068], [3.816, 0.295, 24.301], [7.317, 0.294, 24.312], [5.572, 8.031, 24.887], [0.967, 7.928, 19.297], [3.853, 3.77, 22.048], [0.343, 2.394, 18.467], [1.893, 0.088, 19.281], [3.828, 9.217, 25.604], [1.368, 8.063, 14.475], [9.076, 1.626, 24.484], [0.488, 0.447, 20.548], [0.219, 3.646, 19.937], [2.519, 8.963, 18.362], [3.836, 5.589, 23.284], [3.852, 6.326, 21.436], [2.075, 1.63, 24.466], [6.957, 6.102, 21.095], [2.064, 7.123, 23.087], [7.626, 5.791, 19.035], [3.844, 1.343, 22.545], [1.949, 2.494, 20.621], [7.371, 8.691, 21.423], [2.158, 2.7, 22.725], [5.586, 4.603, 23.781], [1.113, 4.803, 16.828], [0.315, 0.292, 24.311], [5.566, 7.122, 23.081], [3.825, 6.775, 25.024], [5.144, 6.041, 13.803], [0.321, 9.212, 25.612], [7.02, 3.834, 18.909], [7.418, 0.079, 20.651], [7.315, 9.215, 25.612], [3.495, 8.375, 20.178], [2.085, 4.6, 23.782], [0.326, 6.771, 25.031], [7.356, 3.641, 22.346], [7.341, 5.587, 23.284], [0.332, 3.774, 22.18], [9.225, 10.232, 17.236], [4.842, 1.652, 14.925], [5.574, 9.695, 23.752], [3.2, 5.18, 17.519], [1.59, 5.291, 19.51], [0.387, 6.365, 18.163], [9.399, 8.047, 21.118], [5.538, 2.738, 22.718], [2.072, 8.026, 24.892], [7.646, 6.432, 17.179], [2.412, 6.988, 17.539], [0.512, 1.177, 22.499], [9.078, 7.119, 23.086], [9.069, 9.69, 23.766], [2.015, 7.261, 20.972], [8.031, 6.823, 13.211], [4.454, 9.128, 17.704], [5.981, 1.68, 12.546], [5.687, 8.898, 18.527], [10.366, 7.79, 16.536], [3.457, 1.571, 12.796], [5.122, 2.249, 18.293], [9.464, 2.18, 20.761], [6.918, 9.326, 17.788], [2.378, 2.264, 15.032], [8.311, 8.24, 16.769], [8.967, 7.365, 19.234], [7.832, 8.595, 14.95], [9.41, 0.469, 15.932], [5.648, 2.451, 20.574], [0.66, 9.041, 21.499], [10.254, 9.918, 15.058], [5.865, 7.403, 19.013], [8.061, 0.777, 15.278], [0.787, 8.782, 15.593], [10.193, 1.765, 15.913], [3.654, 2.262, 14.212], [6.874, 2.069, 14.22], [5.656, 9.677, 19.891], [4.001, 3.766, 13.838], [5.048, 4.813, 14.57], [6.365, 2.489, 19.126]]}, "structure_after_r2SCAN": {"cell_angstrom": [10.5, 10.5, 31.0], "elements": "Si O Si O O O O Si Si Si O Si Si O O O O O Si O O O Si Si O O Si O O Si Si O Si O O O O O Si O O Si O O O O O Si Si O O O O Si Si O O O O O O Si Si O O O O Si O Si O O O Hf Hf O Hf Hf O Hf Hf O O O O O O O O O Hf Hf Hf O O O O O O O Hf Hf Hf Hf O O O O Hf O O O Hf O O Hf O O O O O Hf O O O O O Hf O O O O Hf O Hf Hf Hf Hf O O O O O Hf O O O P O O O O O O Zr O O P O O O O O P O P Zr O O P P", "tags": "111110010000110110011101010101100001001110000101001011000001110010111011222111211211211111222111121211121212111112122212112122121112111112111221111111111111111111111111111", "positions_angstrom": [[6.284, 6.916, 9.874], [9.465, 9.088, 12.724], [1.712, 4.396, 10.906], [4.762, 5.009, 16.124], [7.268, 0.363, 10.238], [4.228, 0.771, 6.334], [3.615, 0.023, 8.689], [0.094, 6.916, 10.427], [8.544, 1.323, 6.45], [1.654, 8.799, 6.955], [7.317, 7.693, 6.432], [6.32, 3.353, 6.487], [8.153, 6.08, 11.803], [7.338, 3.09, 10.374], [10.498, 6.438, 8.876], [6.672, 6.06, 11.187], [9.04, 7.024, 10.837], [3.289, 8.769, 6.786], [4.272, 9.977, 7.304], [6.538, 8.474, 10.114], [0.58, 0.46, 12.252], [8.498, 2.415, 12.916], [1.027, 1.058, 6.166], [5.944, 3.06, 9.543], [3.034, 5.487, 8.351], [4.817, 2.23, 10.398], [7.544, 6.204, 7.074], [0.734, 8.333, 10.958], [8.376, 9.32, 8.315], [4.821, 1.365, 11.763], [8.571, 3.086, 11.442], [3.107, 3.1, 7.461], [0.102, 6.146, 7.296], [7.594, 2.522, 5.902], [7.888, 10.376, 6.035], [1.461, 3.124, 11.897], [9.104, 5.886, 6.767], [1.35, 9.315, 8.496], [0.768, 1.767, 11.289], [9.752, 10.282, 10.21], [0.82, 5.702, 11.221], [2.081, 4.222, 7.996], [1.308, 1.248, 7.771], [0.946, 4.78, 6.988], [2.177, 1.953, 5.388], [6.632, 3.97, 14.803], [8.712, 1.345, 8.095], [6.412, 9.73, 11.075], [7.343, 9.203, 7.035], [6.665, 4.953, 6.494], [8.819, 4.633, 11.839], [1.139, 9.95, 5.908], [4.912, 10.305, 11.347], [4.024, 5.452, 9.625], [8.544, 0.18, 9.219], [5.803, 9.532, 7.426], [6.145, 2.661, 7.965], [0.892, 7.412, 6.646], [7.179, 6.339, 8.653], [9.843, 2.364, 10.725], [1.408, 3.804, 9.412], [10.413, 9.625, 11.552], [2.012, 0.276, 8.883], [4.918, 3.121, 5.65], [3.247, 4.912, 10.939], [10.025, 1.533, 5.806], [1.811, 1.08, 10.24], [8.111, 8.471, 13.318], [5.302, 4.518, 9.39], [3.613, 2.255, 6.16], [4.673, 6.912, 9.708], [6.943, 9.287, 12.55], [2.554, 10.096, 23.751], [9.56, 8.424, 24.882], [0.821, 5.988, 23.273], [0.657, 6.751, 21.396], [9.577, 3.121, 22.714], [1.593, 2.992, 16.854], [9.57, 4.998, 23.779], [4.227, 3.245, 19.711], [5.948, 8.011, 21.052], [7.811, 7.18, 25.01], [4.693, 5.032, 19.242], [7.808, 1.468, 22.405], [6.059, 2.032, 24.456], [2.074, 9.794, 16.504], [9.712, 10.43, 20.266], [9.948, 5.246, 18.98], [3.216, 3.307, 17.99], [7.899, 1.694, 18.976], [4.302, 0.697, 24.289], [7.803, 0.696, 24.3], [6.058, 8.433, 24.875], [1.455, 8.26, 19.24], [4.343, 4.122, 22.052], [0.758, 2.535, 18.644], [2.406, 0.389, 19.196], [4.313, 9.619, 25.592], [1.746, 8.353, 14.36], [9.561, 2.028, 24.472], [0.995, 0.917, 20.42], [0.69, 4.012, 19.963], [2.985, 9.251, 18.252], [4.321, 5.991, 23.272], [4.329, 6.736, 21.44], [2.56, 2.032, 24.454], [7.43, 6.486, 21.117], [2.55, 7.526, 23.075], [8.099, 6.133, 19.078], [4.326, 1.703, 22.522], [2.404, 2.774, 20.655], [7.836, 9.112, 21.423], [2.634, 3.082, 22.725], [6.071, 5.005, 23.769], [1.498, 4.968, 16.932], [0.8, 0.694, 24.299], [6.051, 7.525, 23.069], [4.311, 7.178, 25.012], [5.449, 6.087, 13.928], [0.806, 9.614, 25.6], [7.468, 4.183, 18.931], [7.883, 0.485, 20.635], [7.8, 9.617, 25.6], [3.989, 8.739, 20.108], [2.57, 5.002, 23.77], [0.811, 7.174, 25.018], [7.834, 4.042, 22.347], [7.826, 5.989, 23.271], [0.831, 4.177, 22.158], [9.71, 10.412, 17.289], [5.093, 1.676, 15.002], [6.06, 10.097, 23.74], [3.563, 5.387, 17.638], [2.039, 5.598, 19.47], [0.82, 6.68, 18.155], [9.886, 8.472, 21.114], [6.041, 3.123, 22.711], [2.557, 8.428, 24.88], [8.182, 6.712, 17.213], [2.856, 7.232, 17.51], [0.964, 1.553, 22.476], [9.564, 7.521, 23.074], [9.554, 10.092, 23.754], [2.487, 7.741, 20.974], [8.133, 6.857, 13.216], [4.93, 9.4, 17.644], [6.134, 1.709, 12.594], [6.162, 9.206, 18.478], [10.81, 8.001, 16.47], [3.62, 1.68, 12.909], [5.632, 2.542, 18.27], [9.874, 2.625, 20.788], [7.383, 9.593, 17.713], [2.674, 2.36, 15.187], [8.741, 8.5, 16.653], [9.452, 7.691, 19.303], [8.011, 8.731, 14.911], [9.793, 0.677, 15.99], [6.205, 2.668, 20.565], [1.195, 9.438, 21.419], [10.567, 10.12, 15.05], [6.342, 7.72, 19.007], [8.422, 0.95, 15.386], [1.185, 9.024, 15.514], [10.56, 1.979, 16.014], [3.918, 2.33, 14.311], [7.107, 2.081, 14.239], [6.152, 10.03, 19.816], [4.275, 3.835, 13.966], [5.352, 4.853, 14.682], [6.88, 2.803, 19.086]]}, "run_times": ["melt and quench of 2 cells with the learned potential PET-MAD, 64 runs (171 atoms): 2,041 to 5,690 s each on 4 vCPUs (AMD EPYC, Intel Xeon).", "r²SCAN relaxation, 128 runs (171 atoms): 149 to 889 s each on 16 vCPUs (AMD EPYC, Intel Xeon).", "HSE06 single point, 4 runs (171 atoms): 454 to 640 s each on 16 vCPUs (AMD EPYC, Intel Xeon)."]}